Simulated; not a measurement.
{"title": "On LiF(100), one Li atom takes 2 PMe₃", "sort": "ligand addition", "process": "A model of a step in thermal atomic layer etching. Materials and reagents are varied systematically, so this pair needn't be a known or workable etch.", "surface": "LiF(100). The reacting atom is one of the top Li atoms, chosen for its low coordination. It starts with 5 F as neighbours, of which no F is terminal.", "notation": "Each energy is that of its equation's right side less the left, so it's negative where energy is released. What isn't in square brackets is a gas. PMe₃ is trimethylphosphine.", "series": [{"series": "On fluorides and fluorinated surfaces, a metal atom takes 2 PMe₃", "what_changes": "the surface", "here": "LiF(100)"}, {"series": "On LiF(100), one Li atom takes 2 of a neutral base", "what_changes": "the ligand", "here": "PMe₃"}, {"series": "On LiF(100), one Li atom takes one PMe₃ after another", "what_changes": "their number", "here": 2}], "method": {"slab": "The slab was cut from the crystal, at r²SCAN+rVV10's lattice, as a stoichiometric and nonpolar one whose ending the learned potential PET-MAD chose. Both its sides were relaxed in r²SCAN+rVV10 before its lowest atoms were held. For this record DFT relaxed all but the 60 held atoms of the slab's 150 (Li₇₅F₇₅), in a periodic cell of 11.58 by 11.58 Å at 118° (1.18 nm²) that is 27.5 Å high.", "dft": "Plane-wave PAW DFT in our DFT code, with a cutoff of 570 eV (around which the plane waves fade out), the Γ point alone, Gaussian smearing of 0.02 eV and a dipole correction. Each gas is one molecule in a box, at the same cutoff. Structures were converged on r²SCAN+rVV10's own forces, to 0.03 eV/Å unless a doubt says otherwise, by our optimiser, in which a learned potential only chooses the next point. Each energy is then a single point with a search for lower electronic states, magnetic ones included. The values in HSE06-D3(BJ), rev-vdW-DF2, RPBE and ωB97M-V are such single points on r²SCAN+rVV10's structures, and not those methods' own minima or saddles. RPBE has no dispersion term, so can put a state that dispersion binds, as it does a large adsorbed molecule, far too high.", "search": "Each changed surface was searched with the potential PET-MAD-S 1.6, learned from r²SCAN without spin, with D3(BJ) added, in 144 to 480 relaxations from random starts, short hot dynamics, ligands placed anew and hops of anions. Only forms in which every ligand is whole and bonded to the reacting atom, and no other metal atom has moved by over 1.6 Å, were counted. Those counts include a deeper search, from new starts and with more moves of anions, for the surface without its Li atom and 1 F. The vacancy was also searched without the limit on moves, which gained 0.1 eV at most. Molecules' shapes and spins were searched with the learned potential OrbMol-v2. DFT relaxed the lowest one or few of each, and its own lowest is given. A lower form may exist.", "crystal": "The bulk crystal is LiF in the space group Fm-3m, relaxed in r²SCAN+rVV10, with a 9×9×9 mesh of k-points."}, "known_errors": ["This sort of step hasn't been checked against measurements on surfaces.", "A search with twice the effort and another seed led DFT to a form of one of the changed surfaces over 0.1 eV lower in 11 of 46 repeated cases (by up to 1.33 eV). Those repeats were made without any deeper search. On halides, slabs with 1.5 to 2.1 times the atoms changed 12 cases' energies by 0.076 eV on average (2.1% of their mean size), and by at most 0.22. VASP, on the same structures and where it found the same total moments, changed 26 cases' energies by 0.035 eV on average (1.3% of their mean size), and by at most 0.18. A finer k-mesh changed 24 cases' energies by 0.007 eV on average (0.2% of their mean size), and by at most 0.08.", "With two or more ligands on the atom, one search alone can miss a far lower form. ", "Molecules and crystals passed our check of the changes between like cases, against measured or tabulated enthalpies, which include the vibrations that these energies lack. r²SCAN+rVV10's mean errors, with their shares of the enthalpies' mean size, were 0.17 eV (5%) for 19 sublimations of halides, 0.10 eV (9%) for 13 gaseous dimers and adducts, 0.31 eV (33%) for 9 gas reactions that each exchange two to four F for Cl (half of it from InF₃ alone) and 0.33 eV (35%) for 4 reactions that form gaseous acetylacetonates. In the first two groups its values mostly lie above the enthalpies. On r²SCAN+rVV10's structures the four shares were 4, 8, 50 and 52% in HSE06-D3(BJ); 11, 10, 39 and 46% in rev-vdW-DF2; 43, 42, 41 and 53% in RPBE; 4, 5, 35 and 24% in ωB97M-V.", "Energies are electronic ones, extrapolated to no smearing, with no zero-point, thermal or entropy terms and no spin–orbit coupling. They hold for this slab and coverage, and the slab's size wasn't varied for this case.", "These are differences between minima. No barrier was calculated, nor any decomposition of the ligands, and each gas is the one written molecule, though some would condense or form larger ones."], "values": [{"quantity": "energy for the atom to leave as its plain halide", "definition": "[the starting surface] → [the surface without its Li atom and 1 F] + LiF", "eV": {"r²SCAN+rVV10": 4.18, "HSE06-D3(BJ)": 4.22, "rev-vdW-DF2": 3.79, "RPBE": 3.25, "ωB97M-V": 4.07}, "agreement": "The 4 methods with dispersion agree on the sign, and span 0.43 eV, or 10% of r²SCAN+rVV10's value. RPBE, without dispersion, has the same sign as r²SCAN+rVV10."}, {"quantity": "energy of the whole removal from this site", "definition": "[the starting surface] + 2 PMe₃ → [the surface without its Li atom and 1 F] + LiF(PMe₃)₂", "eV": {"r²SCAN+rVV10": 2.75, "HSE06-D3(BJ)": 2.79, "rev-vdW-DF2": 2.53, "RPBE": 2.25, "ωB97M-V": 2.75}, "agreement": "The 4 methods with dispersion agree on the sign, and span 0.26 eV, or 9% of r²SCAN+rVV10's value. RPBE, without dispersion, has the same sign as r²SCAN+rVV10."}, {"quantity": "energy of the whole removal from the bulk crystal", "definition": "[one Li atom's share of the bulk crystal] + 2 PMe₃ → LiF(PMe₃)₂", "eV": {"r²SCAN+rVV10": 1.59, "HSE06-D3(BJ)": 1.69, "rev-vdW-DF2": 1.47, "RPBE": 1.33, "ωB97M-V": 1.61}, "agreement": "The 4 methods with dispersion agree on the sign, and span 0.22 eV, or 14% of r²SCAN+rVV10's value. RPBE, without dispersion, has the same sign as r²SCAN+rVV10."}], "notes": ["In 144 relaxations, from the site as it was prepared, the potential found no minimum for the Li atom with 2 PMe₃ on it, or for a state on the way to it. Most often a ligand was no longer bonded to the reacting atom. So the values that need it aren't given."], "states": {"about": "All of these are r²SCAN+rVV10's, unless a key names another method. An atom's number is its place in the cell, and a bonded neighbour is any atom within about 1.3 times the sum of the covalent radii. A slab's gap and edges are those of the whole thin slab at its k-points, surface states and underside included, so they aren't the material's own. Where a molecule has no bound empty level, its LUMO is a state of its box. The dipole is the whole cell's, and is positive where its positive end is on top. Numbers differ from state to state. Positions are those of the reacting atom, its ligands and their bonded neighbours, or of the atoms around a vacancy, with the vacuum along +z.", "each": [{"state": "the starting surface", "formula": "Li₇₅F₇₅", "bonded_neighbours_Å": {"Li52": "F110 1.95, F129 1.99, F124 1.99, F122 1.99, F123 1.99"}, "bonds_that_tie_it_to_the_surface_Å": {"Li52": [1.95, 1.99, 1.99, 1.99, 1.99]}, "bader_charges_e": {"Li52": 0.92}, "gap_eV": {"r²SCAN+rVV10": 7.77, "HSE06-D3(BJ)": 8.75}, "band_edges_from_the_vacuum_eV": {"r²SCAN+rVV10": {"highest_filled": -8.18, "lowest_empty": -0.41}, "HSE06-D3(BJ)": {"highest_filled": -9.27, "lowest_empty": -0.53}}, "dipole_e_Å": -0.02, "positions_Å": "Li52 5.80 5.79 13.93; F110 5.79 5.79 11.98; F122 6.81 7.50 13.99; F123 4.77 4.09 13.99; F124 7.50 4.77 13.99; F129 4.09 6.81 13.99"}, {"state": "the surface with 1 PMe₃ on its Li atom", "formula": "Li₇₅PC₃H₉F₇₅", "other_starts_relaxed_by_dft_lie_higher_by_eV": [0.0], "bonded_neighbours_Å": {"Li52": "F129 1.99, F123 2.02, F122 2.02, F124 2.04, F110 2.10, P151 2.74"}, "bonds_that_tie_it_to_the_surface_Å": {"Li52": [1.99, 2.02, 2.02, 2.04, 2.1]}, "ligands'_bonds_to_metal_atoms_Å": ["PMe₃: P151–Li52 2.74"], "rise_from_its_starting_place_Å": 0.16, "bader_charges_e": {"Li52": 0.91, "P151": 1.61, "sum over the ligands": 0.02}, "gap_eV": {"r²SCAN+rVV10": 5.08, "HSE06-D3(BJ)": 5.41}, "dipole_e_Å": 0.27}, {"state": "PMe₃", "formula": "PC₃H₉", "bader_charges_e": {"P1": 1.6}}, {"state": "the surface without its Li atom and 1 F", "formula": "Li₇₄F₇₄", "other_starts_relaxed_by_dft_lie_higher_by_eV": [0.29, 0.37], "bonded_neighbours_Å": {"F109": "Li59 1.89, Li22 1.92, Li50 1.93, Li53 1.93, Li51 1.97", "F123": "Li46 1.85, Li73 1.90, Li52 1.90, Li51 1.93", "F121": "Li57 1.85, Li74 1.89, Li73 1.93, Li50 1.95", "F122": "Li61 1.85, Li55 1.89, Li52 1.93, Li53 1.96", "Li59": "F92 1.85, F109 1.89, F112 1.97, F111 1.97, F113 2.01", "Li57": "F130 1.83, F121 1.85, F111 1.93, F126 1.95", "Li61": "F129 1.83, F122 1.85, F112 1.93, F127 1.94", "Li60": "F132 1.81, F127 1.90, F126 1.90, F113 1.91"}, "gap_eV": {"r²SCAN+rVV10": 7.39, "HSE06-D3(BJ)": 8.46}, "dipole_e_Å": -0.04, "positions_Å": "Li57 5.30 8.70 13.92; Li59 4.14 6.78 11.80; Li60 2.19 7.95 13.91; Li61 3.00 4.86 13.92; F109 5.76 5.81 11.91; F121 6.83 7.66 14.01; F122 4.63 3.99 14.01; F123 7.63 4.69 14.00"}, {"state": "LiF(PMe₃)₂", "formula": "LiP₂C₆H₁₈F", "other_starts_relaxed_by_dft_lie_higher_by_eV": [0.12], "bonded_neighbours_Å": {"Li1": "F2 1.66, P3 2.51, P16 2.51"}, "bader_charges_e": {"Li1": 0.89, "F2": -0.89, "P3": 1.56, "P16": 1.56}, "homo_lumo_gap_eV": {"r²SCAN+rVV10": 5.38, "HSE06-D3(BJ)": 5.7}, "positions_Å": "Li1 10.06 8.95 10.45; F2 11.34 9.21 9.43; P3 8.51 9.10 8.48; C4 6.75 9.03 7.94; C5 9.29 7.90 7.35; C6 9.06 10.68 7.74; H7 6.32 8.06 8.21; H8 6.66 9.17 6.86; H9 6.18 9.80 8.45; H10 8.97 6.89 7.58; H11 9.06 8.12 6.30; H12 10.37 7.97 7.51; H13 8.57 11.52 8.23; H14 10.14 10.74 7.90; H15 8.84 10.72 6.67; P16 11.66 8.72 12.36; C17 11.81 8.41 14.17; C18 12.83 7.49 11.68; C19 12.64 10.25 12.16; H20 12.85 8.43 14.49; H21 11.38 7.44 14.42; H22 11.26 9.18 14.72; H23 13.81 7.56 12.15; H24 12.90 7.68 10.61; H25 12.44 6.48 11.83; H26 12.71 10.44 11.09; H27 12.13 11.09 12.64; H28 13.64 10.15 12.60"}, {"state": "LiF", "formula": "LiF", "bonded_neighbours_Å": {"Li1": "F2 1.57"}, "bader_charges_e": {"Li1": 0.93, "F2": -0.93}}]}, "run_times": ["r²SCAN+rVV10 relaxation in our DFT code, with the learned potential PET-MAD choosing the steps, 9 runs (148 to 163 atoms): 31 to 183 s each on 16 vCPUs (AMD EPYC, Intel Xeon).", "r²SCAN+rVV10 single point in our DFT code, with a search for lower electronic states, 9 runs (148 to 163 atoms): 37 to 80 s each on 16 vCPUs (AMD EPYC, Intel Xeon).", "search for low forms with the learned potential PET-MAD and D3(BJ), 6 runs (148 to 163 atoms): 1,177 to 4,570 s each on 16 vCPUs (AMD EPYC).", "search for low forms with the learned potential PET-MAD and D3(BJ) (150 atoms): 2,398 s on 32 vCPUs (AMD EPYC).", "rev-vdW-DF2 single point in our DFT code, with a search for lower electronic states, 4 runs (148 to 163 atoms): 28 to 56 s each on 16 vCPUs (AMD EPYC, Intel Xeon 6975P-C).", "RPBE single point in our DFT code, with a search for lower electronic states, 4 runs (148 to 163 atoms): 17 to 60 s each on 16 vCPUs (AMD EPYC).", "HSE06-D3(BJ) single point in our DFT code, with a search for lower electronic states, 3 runs (148 to 150 atoms): 11 to 21 s each on one H200.", "ωB97M-V single point in our DFT code, with a search for lower electronic states, 3 runs (148 to 150 atoms): 18 to 25 s each on one H200.", "HSE06-D3(BJ) single point in our DFT code, with a search for lower electronic states (163 atoms): 15 s on one H100.", "ωB97M-V single point in our DFT code, with a search for lower electronic states (163 atoms): 23 s on one H100.", "search for a molecule's low forms with the learned potential OrbMol-v2, 3 runs (2 to 28 atoms): 13 to 101 s each on 8 vCPUs (AMD EPYC).", "r²SCAN+rVV10 relaxation of a molecule in our DFT code, with the learned potential OrbMol-v2 choosing the steps, 4 runs (2 to 28 atoms): 14 to 173 s each on 16 vCPUs (AMD EPYC, Intel Xeon).", "r²SCAN+rVV10 single point of a molecule in our DFT code, with a search for lower electronic states, 2 runs (2 to 13 atoms): 37 to 38 s each on 8 vCPUs (AMD EPYC).", "rev-vdW-DF2 single point of a molecule in our DFT code, with a search for lower electronic states, 2 runs (2 to 13 atoms): 20 to 22 s each on 8 vCPUs (AMD EPYC).", "RPBE single point of a molecule in our DFT code, with a search for lower electronic states, 2 runs (2 to 13 atoms): 9 to 13 s each on 8 vCPUs (AMD EPYC).", "HSE06-D3(BJ) single point of a molecule in our DFT code, with a search for lower electronic states, 2 runs (2 to 13 atoms): 18 to 32 s each on 8 vCPUs (AMD EPYC).", "ωB97M-V single point of a molecule in our DFT code, with a search for lower electronic states, 2 runs (2 to 13 atoms): 49 to 83 s each on 8 vCPUs (AMD EPYC).", "r²SCAN+rVV10 single point of a molecule in our DFT code, with a search for lower electronic states, 2 runs (28 atoms): 39 to 132 s each on 16 vCPUs (AMD EPYC, Intel Xeon).", "rev-vdW-DF2 single point of a molecule in our DFT code, with a search for lower electronic states (28 atoms): 56 s on 16 vCPUs (AMD EPYC).", "RPBE single point of a molecule in our DFT code, with a search for lower electronic states (28 atoms): 24 s on 16 vCPUs (AMD EPYC).", "HSE06-D3(BJ) single point of a molecule in our DFT code, with a search for lower electronic states (28 atoms): 13 s on one H100.", "ωB97M-V single point of a molecule in our DFT code, with a search for lower electronic states (28 atoms): 23 s on one H100.", "r²SCAN+rVV10 single point of the bulk crystal in our DFT code, with a search for lower electronic states (2 atoms): 3 s on 16 vCPUs (AMD EPYC).", "rev-vdW-DF2 single point of the bulk crystal in our DFT code, with a search for lower electronic states (2 atoms): 4 s on 16 vCPUs (AMD EPYC).", "RPBE single point of the bulk crystal in our DFT code, with a search for lower electronic states (2 atoms): 3 s on 16 vCPUs (AMD EPYC).", "HSE06-D3(BJ) single point of the bulk crystal in our DFT code, with a search for lower electronic states (2 atoms): 16 s on 16 vCPUs (AMD EPYC).", "ωB97M-V single point of the bulk crystal in our DFT code, with a search for lower electronic states (2 atoms): 17 s on one H200."]}